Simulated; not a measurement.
{"formula": "Ca3AgAu2", "space_group": "Cmmm", "property": "Bader charges", "method": {"name": "r²SCAN, with Bader's analysis of the density", "program": "our DFT code", "known_error": "In our tests on over 100 crystals, our DFT code's and VASP's mean charges of an element differed by 0.01 e in the median, and by about 0.3 e at most, in perchlorates, where our DFT code's match a calculation with all the electrons."}, "notes": ["A Bader charge is not an oxidation state: in a salt it's usually smaller, and in an alloy it also counts how the atoms share the space.", "Our own script averages the atoms' charges, and gives any maximum of the density on a bond between two like atoms of a non-metal or metalloid to those atoms.", "Electrons between the atoms, as in an electride, count as an atom's unless the density has a maximum there.", "The values leave out spin–orbit coupling."], "structure": {"cell": {"a": 5.136, "b": 15.45, "c": 3.622}, "sites": [["Ca", "2a", 0, 0, 0], ["Ca", "4i", 0, 0.3286, 0], ["Ag", "2c", 0.5, 0, 0.5], ["Au", "4j", 0, 0.1612, 0.5]], "relaxed_in": "r²SCAN", "starting_structure": "a calculated one from the Alexandria database"}, "values": {"mean_charges_e": {"Ca": 1.37, "Ag": -1.11, "Au": -1.5}, "mean_basin_volumes_Å3": {"Ca": 14.2, "Ag": 31.8, "Au": 34.7}}, "ground_state": {"method": "r²SCAN", "program": "our DFT code", "energy_above_hull_meV_per_atom": 34, "magnetic_order": "none"}, "run_times": {"this_property": ["Our DFT code, r²SCAN single point with Bader charges (6 atoms, 640 k-points): 24 s on 4 vCPUs (AMD EPYC)."]}}